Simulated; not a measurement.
{"formula": "LiInSi2O6", "space_group": "C2/c", "property": "elastic stiffness", "method": {"name": "r²SCAN, from the stresses under strains of about 1% with the atoms relaxed, at 0 K", "program": "dft", "known_error": "In our tests of r²SCAN on semiconductors and insulators without moments, the bulk modulus was typically 6% from the measured one (167 crystals), and the shear modulus 4%, mostly too high (57)."}, "notes": ["The constants are the independent ones, in Voigt's notation, with x along a and y in the plane of a and b.", "The first three moduli are a polycrystal's, as Hill's means of Reuss's and Voigt's bounds, and they give the sound speeds and the Debye temperature. The hydrostatic bulk modulus is a single crystal's, in the limit of zero pressure. The minimum conductivity is Cahill's estimate of what vibrations alone would carry in the same solid fully disordered, at high temperature, and isn't the crystal's.", "An elastically stable crystal can still have unstable vibrations.", "The remaining notes are on the crystal's structure and ground state.", "The gap in r²SCAN is typically 20 to 30% too narrow, by our tests."], "values": {"bulk_modulus_GPa": 113, "shear_modulus_GPa": 62.1, "young_modulus_GPa": 157, "poisson_ratio": 0.27, "elastically_stable": true, "elastic_constants_GPa": {"C11": 156, "C12": 83.3, "C13": 58.3, "C22": 159, "C23": 85.6, "C33": 283, "C44": 71.4, "C55": 58.0, "C66": 74.4, "C15": 14.3, "C25": 10.4, "C35": 2.6, "C46": -1.5}, "density_g_per_cm3": 4.03, "hydrostatic_bulk_modulus_GPa": 109, "bulk_modulus_bounds_GPa": [109, 117], "shear_modulus_bounds_GPa": [58.7, 65.5], "universal_anisotropy_index": 0.65, "bulk_over_shear_modulus": 1.82, "young_moduli_along_x_y_z_GPa": [110, 103, 235], "linear_compressibilities_along_x_y_z_per_TPa": [4.18, 3.29, 1.69], "longitudinal_sound_speed_km_per_s": 6.97, "transverse_sound_speed_km_per_s": 3.92, "mean_sound_speed_km_per_s": 4.36, "debye_temperature_K": 580, "minimum_lattice_thermal_conductivity_W_per_m_K": 1.6}, "structure": {"cell": {"a": 9.813, "b": 9.103, "c": 5.392, "beta": 110.57}, "sites": [["Li", "4e", 0, 0.242, 0.25], ["In", "4e", 0, 0.8918, 0.25], ["Si", "8f", 0.1979, 0.4151, 0.7192], ["O", "8f", 0.1229, 0.083, 0.1641], ["O", "8f", 0.1267, 0.2569, 0.6304], ["O", "8f", 0.1466, 0.4805, 0.9554]], "relaxed_in": "r²SCAN", "starting_structure": "a measured one from the Crystallography Open Database"}, "ground_state": {"method": "r²SCAN", "program": "dft", "energy_above_hull_meV_per_atom": 0, "magnetic_order": "none"}, "run_times": {"this_property": ["r²SCAN relaxation in a fixed cell for the elastic constants, 9 runs (20 atoms, 90 k-points): from 12 s (4 steps) to 28 s (6 steps) on 16 vCPUs (AMD EPYC), summing to 2.6 min."]}}